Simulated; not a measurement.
{"formula": "CeNiSn", "space_group": "Pnma", "property": "relaxed structure and formation energy", "method": {"name": "r²SCAN", "program": "dft", "known_error": "On alloys and other crystals with few anions or none in our tests, it missed measured formation enthalpies by 0.05 eV per atom and volumes by 1.5% on average."}, "notes": ["The values with spin–orbit coupling rest on a further run, with no atom moved and the spins started along c. All the others leave it out.", "The hull is built from a list of measured and predicted phases of these elements, in the same method. Most of those were relaxed by a learned potential and then loosely by DFT, which in a few left the potential's cell as it was.", "In our tests the cohesive energies of 22 transition metals missed by 0.4 eV per atom on average, and a compound carries its elements' errors in proportion.", "The states at the Fermi level are averaged over about 0.1 eV.", "The formation energy is relative to fcc Ce, ferromagnetic fcc Ni and grey Sn.", "A real form can lie above another if it is made at high pressure or temperature. DFT can also misrank two forms, as r²SCAN puts rutile above anatase, and hcp Co above bcc.", "r²SCAN leaves the 4f electron of trivalent Ce at the Fermi level, which can make an insulator a metal. A partly filled 4f shell has several states in r²SCAN, and a calculation can end in one that is up to 0.1 eV per atom above the lowest. r²SCAN puts grey tin, the reference for Sn, about 0.1 eV per atom too far below white tin, the metal (against the real difference in Mehl et al., arXiv:2010.07168). So a metal's formation energy can be about 0.1 eV too high for each Sn atom, as our fit to measured intermetallics also finds, with a wide scatter. That changes its energy above the hull only where elemental Sn is a competing phase.", "r²SCAN can give a metal moments that are too large, or that the real one lacks, and can choose the wrong order.", "The moment on Ce is the spin alone, without the orbital moment, which opposes the spin and is usually larger."], "caution": "Some of these results are doubtful; see the notes after them.", "values": {"formation_energy_eV_per_atom": -0.626, "energy_above_hull_meV_per_atom": 27, "cohesive_energy_eV_per_atom": 4.59, "band_gap_eV": 0.0, "states_at_fermi_level_per_eV_per_atom": 1.05, "unenhanced_sommerfeld_coefficient_mJ_per_K2_per_mol_of_atoms": 2.48, "density_g_per_cm3": 8.13, "volume_Å3_per_atom": 21.62, "magnetic_order": "antiferromagnetic", "kind_of_order_is_decided_in_this_method": false, "net_moment_μB_per_formula_unit": 0.0, "formation_energy_with_spin_orbit_eV_per_atom": -0.627, "band_gap_with_spin_orbit_eV": 0.0, "states_at_fermi_level_with_spin_orbit_per_eV_per_atom": 1.07, "dimensions_of_bonding": 3, "is_polar": false, "nearest_neighbours_Å": {"Ni–Sn": 2.62, "Ce–Ni": 2.93}, "neighbours": {"Ce": "6 Ni at 2.93 to 3.57 Å, 6 Sn (3 at 3.20, 2 at 3.29 and 1 at 3.38 Å) and 4 Ce (2 at 3.70 and 2 at 3.88 Å)", "Ni": "4 Sn (1 at 2.62, 2 at 2.64 and 1 at 2.80 Å) and 6 Ce at 2.93 to 3.57 Å", "Sn": "4 Ni (1 at 2.62, 2 at 2.64 and 1 at 2.80 Å) and 6 Ce (3 at 3.20, 2 at 3.29 and 1 at 3.38 Å)"}, "shortest_distances_of_other_pairs_Å": {"Ni–Ni": 3.83, "Sn–Sn": 3.87}, "lowest_mixture_of_other_formulas": [{"formula": "Ce4Ni2Sn5", "space_group": "C2/m", "share_of_atoms": 0.638, "formation_energy_eV_per_atom": -0.701, "structure_is_by_analogy": true}, {"formula": "CeNi5", "space_group": "P6/mmm", "share_of_atoms": 0.261, "formation_energy_eV_per_atom": -0.299, "structure_is_from": "the Materials Project"}, {"formula": "Ce4Sn3", "space_group": "I-43d", "share_of_atoms": 0.101, "formation_energy_eV_per_atom": -0.813, "structure_is_by_analogy": true}], "energy_above_that_mixture_meV_per_atom": -19}, "measured": ["Measured at an unlisted temperature: a = 7.523 Å, b = 4.592 Å and c = 7.561 Å (Izvestiya Akademii Nauk SSSR, Neorganicheskie Materialy 20, 604, 1984; COD 1525304). The relaxed volume is 0.7% smaller. In the measured cell, the relaxed fractional coordinates put every atom within 0.27 Å of its measured place.", "Measurements find no magnetic order among its Ce atoms (quoted by Zheng et al., arXiv:2603.02747, 2026).", "The measured Sommerfeld coefficient is about 40 mJ/K² per mole of formula units, below 1 K, from the heat capacity (quoted by Terashima et al., arXiv:cond-mat/0207379, 2002).", "Measured: Sommerfeld coefficient 13.3 mJ/(K² mol of atoms) (roughly, below 1 K, from the heat capacity).", "Measured: Sommerfeld coefficient 67 mJ/(K²·mol of atoms) (extrapolated to 0 K from data above 7 K, before gap opens, specific heat).", "Measured: Sommerfeld coefficient 19 mJ/(K²·mol of atoms) (single crystal, zero field, C/T extrapolated linearly to 0 K from 0.3-0.8 K, pseudogap state, specific heat).", "Measured: volume 21.77 Å³/atom (diffraction)."], "structure": {"cell": {"a": 7.575, "b": 4.642, "c": 7.377}, "sites": [["Ce", "4c", 0.0264, 0.25, 0.1935], ["Ni", "4c", 0.312, 0.25, 0.9258], ["Sn", "4c", 0.1809, 0.25, 0.5973]], "relaxed_in": "r²SCAN", "before_relaxation": {"source": "a measured one from the Crystallography Open Database", "space_group": "Pnma", "cell": {"a": 7.523, "b": 4.592, "c": 7.561}, "sites": [["Ce", "4c", 0.0115, 0.25, 0.1922], ["Ni", "4c", 0.3139, 0.25, 0.8903], ["Sn", "4c", 0.1959, 0.25, 0.5691]]}}, "notes_on_the_results": {"notes": ["DFT reaches this structure both by itself and after a learned potential has taken the relaxation's first steps. No distortion of lower symmetry was looked for, except any that an order of spins or orbitals brings, so the crystal may be unstable against one.", "The crystal lies 27 meV per atom above another structure of this formula, one built by analogy with a form of ThNiSn, in space group F-43m. That structure has a formation energy of −0.653 eV per atom and 22.3 Å³ per atom, and is listed with 3 atoms in its primitive cell. On its own mesh of k-points, that structure's gap is 0.4 eV in r²SCAN (a full calculation, which looks between those k-points, may find it up to 1 eV narrower, or closed).", "The relaxed crystal is itself among the listed phases, one from the Materials Project, and the Materials Project or the COD lists a sample in its space group.", "The magnetic order is undecided, since the lowest states are too close to rank with confidence."]}, "run_times": {"relaxation_and_ground_state": ["r²SCAN single point, 6 runs (12 atoms): from 34 s (128 k-points, light settings) to 2.9 min (128 k-points, spin-polarised, light settings) on 4 vCPUs (AMD EPYC), summing to 10 min.", "r²SCAN single point, 13 runs (spin-polarised): from 41 s (24 atoms, 64 k-points, light settings) to 6.0 min (24 atoms, 192 k-points) on 16 vCPUs, summing to 21 min.", "r²SCAN relaxation, 2 runs (12 atoms, spin-polarised): 66 s (54 k-points, 6 steps) and 3.4 min (160 k-points, 8 steps) on 16 vCPUs (AMD EPYC).", "r²SCAN single point with band energies (24 atoms, 192 k-points, bands at 153 k-points, spin-polarised): 22 min on 16 vCPUs (Intel Xeon).", "r²SCAN single point with density of states (24 atoms, 32 k-points, 256-point k-mesh for the density of states, spin-polarised): 4.5 min on 16 vCPUs (Intel Xeon).", "r²SCAN+SOC single point with density of states (24 atoms, 32 k-points, 256-point k-mesh for the density of states): 78 min on 16 vCPUs (Intel Xeon).", "Together these used 36 vCPU-hours."]}}